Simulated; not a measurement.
{"formula": "KYVBr6", "space_group": "P-31c", "property": "refractive index and optical absorption", "method": {"name": "r²SCAN+U+rVV10 by independent particles, moved to HSE06's gap, without excitons, local fields, phonons or spin–orbit coupling", "program": "dft", "known_error": "We have no test on magnets, and in our tests on 54 other crystals with direct gaps over 1.2 eV, it missed the refractive index measured below the gap by 3% on average."}, "notes": ["In a magnet one shift for all transitions is crude, and those within an ion's own shell, which colour many such crystals, are missing.", "The onsets share the error of HSE06's gap. In our tests on 44 magnetic insulators of 3d metals, HSE06 missed the measured gap, mostly an edge of absorption, by 0.7 eV on average, and was usually too wide.", "The remaining notes are on the crystal's structure and ground state.", "In our tests on five chlorides and bromides, the gap in r²SCAN with a U was up to 1.5 eV too narrow.", "r²SCAN+U+rVV10 can choose the wrong magnetic order, or give one to a crystal that really has none."], "caution": "The crystal's structure or ground state is in some doubt; see the notes after the results.", "values": {"refractive_index_at_long_wavelengths": 1.79, "electronic_permittivity": 3.19, "refractive_index_at_589_nm": 1.82, "refractive_index_at_589_nm_by_polarisation": {"across c": 1.83, "along c": 1.8}, "birefringence_at_long_wavelengths": 0.026, "birefringence_at_589_nm": 0.03, "abbe_number": 31, "onset_of_direct_absorption_at_1_per_μm_eV": 4.16, "onset_above_band_gap_eV": 0.12, "onset_of_direct_absorption_at_10_per_μm_eV": 5.91, "direct_absorption_at_589_nm_per_μm": 0, "efficiency_of_an_ideal_solar_cell_0.5_μm_thick_by_direct_absorption_percent": 0.0}, "structure": {"cell": {"a": 7.011, "c": 13.975}, "sites": [["K", "2b", 0, 0, 0], ["Y", "2c", "1/3", "2/3", 0.25], ["V", "2d", "2/3", "1/3", 0.25], ["Br", "12i", 0.0146, 0.3737, 0.6378]], "relaxed_in": "r²SCAN+U+rVV10 (U = 1 eV on V)", "starting_structure": "a calculated one from the Alexandria database"}, "ground_state": {"method": "r²SCAN+U+rVV10", "program": "dft", "energy_above_hull_meV_per_atom": 30, "magnetic_order": "ferromagnetic", "kind_of_order_is_decided_in_this_method": false}, "notes_on_the_results": {"notes": ["Every transition is moved up by 0.95 eV, which makes the least direct gap 4.10 eV, as in HSE06. The band gap in HSE06 is 4.04 eV, and without a phonon or the flip of a spin nothing is absorbed between the two.", "The transition across r²SCAN+U+rVV10's least direct gap, at M, is weak: its Kane energy 2|p|²/m is 0.01 eV, as a mean over polarisations (0.00 across c and 0.04 along c). That is summed over the 4 transitions within about 0.03 eV of the lowest. The first transition at that point whose mean Kane energy is 1 eV or more lies 1.87 eV higher.", "The polarisations' onsets lie close together: their spread, from where one reaches 1 per μm to where all do, is 0.01 eV.", "Up to 11 eV, the mean ε₂, smoothed by 0.1 eV, has peaks of 0.29 at 4.3 eV, 3.7 at 6.3 eV, 4.7 at 7.9 eV and 4.5 at 9.8 eV.", "The remaining notes are on the crystal's structure and ground state.", "The magnetic order is undecided, since the lowest states are too close to rank with confidence. The spins lie 7.0 Å or more apart and hardly couple, so they would be paramagnetic at all but the lowest temperatures."]}, "run_times": {"this_property": ["HSE06 single point with band energies (18 atoms, 12 k-points, bands at 4 k-points, spin-polarised): 51 s on 16 vCPUs (AMD EPYC).", "r²SCAN+U+rVV10 single point with independent-particle optics (18 atoms, 75 k-points, 201 bands, k·p interpolation between the k-points, spin-polarised): 74 s on 16 vCPUs (Intel Xeon).", "r²SCAN+U+rVV10 single point with independent-particle optics (18 atoms, 75 k-points, 1 k-point for the optics, 62 empty bands, spin-polarised): 45 s on 16 vCPUs (AMD EPYC).", "Together these used 45 vCPU-minutes."]}}